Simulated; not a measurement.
{"material": "amorphous SiO₂/largely crystalline HfO₂ with an oxide layer of 75% Ho and 25% U", "family": "dipole layers between amorphous silica and largely crystalline hafnia", "design": {"dopant": "U", "codopant": "Ho", "share": 75}, "added_cations_1e14_per_cm2": {"Ho": 5.44, "U": 1.81}, "method": "Learned potentials made this structure. NEP89 quenched the two films, and PET-MAD relaxed them, and then, with every mass set to 25 u, melted the middle of the stack at 5000 K, held it at 3200 K for 4.5 ps, cooled it to 1400 K in 9 ps and then to 100 K, and relaxed it. r²SCAN in our DFT code at 500 eV (PAW, Γ point, dipole correction) then relaxed it for up to 12 steps, towards 0.12 eV/Å. Atoms tagged 0 stayed where the potentials put them, and those tagged 2 moved as one body. The undoped stacks' and crystalline oxides' values were calculated beforehand in our DFT code, with the same PAW files. A threshold shift is the vacuum step of a blank, which is the same stack with a layer of HfO₂, less this stack's. The learned potential is poor for open 4f shells, so it melted Y in place of Ho, and only the DFT relaxation tells the two apart. There Ho is trivalent, with its 4f electrons held in the core, so their levels are left out of the gap.", "check_against_measurements": "This method missed its check: for six elements, differences between mean shifts were 0.32 V off, where 0.25 was allowed and predicting no change gives 0.44. That supports a large change's direction, and not its size. The other quantities are unchecked. No measured shift was compared for Ho. No measured shift was compared for U.", "limits": "There is no silicon channel, gate metal or fixed charge, and the layer was put at the interface by hand. The potentials have no explicit long-range electrostatics. PET-MAD's energies favour large dipoles more than r²SCAN's do, so it probably exaggerates differences between layers. The slab's free faces can set its gap. The melt's height is fixed by an assumed volume for each oxide, which the added thickness mostly repeats.", "note": "This is one small glass. Its step scatters from glass to glass by 0.6 to 1.2 V, depending on the layer, so only the mean of many is a prediction. A state's shares are as our DFT code divides it among the atoms, and another division would give other shares.", "caution": "Some of these results are doubtful; see the notes after them.", "zero_of_the_shifts": "The blank only adds HfO₂ to HfO₂, which should shift nothing, yet its vacuum step lies 0.26 ± 0.05 V from that of the stack with no layer, for an unknown cause. So the zero of these shifts is unsure by about that much, and those from the blank were mostly more negative than the measured ones. This layer's mean shift is negative from the blank and positive from the stack with no layer, so the calculation doesn't show which way it moves a threshold.", "threshold_shift_of_all_cells_V": {"mean": -0.225, "standard_error": 0.073, "cells": 126, "mean_from_the_stack_with_no_layer": 0.042}, "r2SCAN": {"vacuum_step_hafnia_less_silica_eV": -0.885, "slab_gap_eV": 1.932, "highest_filled_state_shares": {"O": 0.96, "Si": 0.0, "Hf": 0.04, "U": 0.0, "Ho": 0.0}, "lowest_empty_state_shares": {"O": 0.12, "Si": 0.0, "Hf": 0.01, "U": 0.87, "Ho": 0.0}, "threshold_shift_V": -0.122, "largest_force_left_eV_per_angstrom": 0.293, "dopants": {"Ho": {"effective_coordination_number": 5.12, "oxygen_bond_angstrom": 2.254, "share_of_its_oxygens_on_Si": 0.45, "share_of_its_oxygens_on_Hf": 0.55}, "U": {"effective_coordination_number": 5.61, "oxygen_bond_angstrom": 2.083, "share_of_its_oxygens_on_Si": 0.0, "share_of_its_oxygens_on_Hf": 0.64}}, "Si_O_Si_bridges": 42, "oxygens_on_one_Si": 12, "O_O_bonds": 0}, "structure_from_the_learned_potentials": {"cell_angstrom": [10.5, 10.5, 30.0], "elements": "O Si O Si O O O O O O Si O Si O O O O Si O Si O O O Si O O Si O O O O Si Si Si O O Si O Si O O O O O O O Si Si Si O Si O Si Si O Si O O O O Si O Si Si O O O O O O Si O O Hf O O Hf Hf Hf Hf O Hf O O Hf O Hf Hf Hf Hf O Hf O O O Hf O O Hf Hf O O O O O O O O O O O Hf Hf O O O O O Hf O Hf Hf O Hf Hf O O O Hf O O O O O O O Hf O O O O O O O U Ho O O Ho O O Ho O U O O O Ho O O O O Ho Ho O O O", "tags": "01110011101001001010010001100110000011100011000111010000011110111111101121121222211212222111122112211222212212121121222121121112222112111112121111111111111111111111111", "positions_angstrom": [[3.092, 1.121, 7.808], [0.455, 6.019, 14.886], [5.445, 5.905, 9.859], [8.323, 8.356, 10.762], [2.183, 6.984, 6.016], [3.866, 6.94, 8.057], [1.46, 2.098, 9.937], [9.738, 8.178, 9.992], [5.351, 6.566, 14.683], [9.058, 6.115, 8.726], [3.476, 9.915, 10.668], [5.565, 9.463, 7.649], [1.804, 0.98, 8.773], [0.008, 5.734, 10.754], [3.583, 2.873, 5.994], [0.832, 9.074, 6.655], [9.475, 2.766, 10.524], [8.568, 6.41, 7.215], [2.198, 10.15, 9.621], [7.041, 9.083, 8.211], [3.903, 4.361, 8.291], [0.852, 6.071, 13.308], [1.005, 6.893, 8.328], [4.42, 4.039, 6.776], [9.868, 6.897, 6.326], [7.678, 6.915, 11.252], [7.671, 9.916, 13.16], [9.535, 0.22, 5.647], [8.294, 2.97, 8.276], [0.852, 3.689, 12.099], [4.779, 0.309, 10.265], [8.001, 0.454, 6.18], [0.483, 0.132, 6.382], [3.167, 1.306, 6.202], [6.786, 10.088, 5.442], [8.024, 4.979, 6.593], [2.929, 7.246, 11.291], [5.109, 2.322, 11.917], [4.676, 5.846, 13.432], [7.524, 7.674, 7.457], [7.779, 2.079, 6.001], [0.487, 0.898, 7.828], [7.184, 8.989, 9.806], [9.168, 4.758, 13.036], [7.997, 10.326, 7.709], [5.934, 3.531, 6.983], [3.774, 6.914, 6.413], [8.029, 2.966, 9.877], [5.861, 1.115, 11.161], [1.481, 7.856, 11.43], [7.532, 3.424, 6.925], [3.64, 6.785, 12.667], [3.947, 5.738, 9.164], [5.308, 9.598, 6.052], [4.627, 8.132, 5.701], [0.841, 7.464, 6.804], [4.285, 0.281, 5.635], [4.024, 4.438, 13.867], [8.781, 9.379, 11.969], [3.911, 8.344, 10.576], [0.415, 2.406, 11.151], [4.343, 5.45, 5.948], [10.348, 6.734, 9.501], [6.614, 5.658, 10.93], [7.414, 4.35, 10.46], [1.502, 6.614, 16.005], [7.034, 1.739, 10.225], [2.881, 5.893, 10.337], [0.155, 1.299, 12.3], [1.712, 0.873, 5.57], [0.046, 5.12, 12.246], [8.286, 0.547, 14.19], [3.665, 3.029, 22.552], [1.548, 4.88, 17.254], [9.625, 6.901, 15.213], [8.865, 8.275, 24.506], [3.015, 6.57, 20.256], [10.162, 3.024, 24.134], [2.251, 8.276, 23.033], [4.914, 3.024, 24.136], [6.386, 10.024, 22.744], [8.197, 4.546, 17.317], [2.195, 1.058, 20.884], [8.914, 6.524, 22.548], [4.403, 2.53, 13.718], [8.865, 1.277, 24.506], [10.162, 6.524, 24.134], [10.163, 10.023, 24.135], [7.499, 1.274, 23.03], [4.518, 2.807, 17.795], [1.459, 3.079, 18.291], [8.624, 3.055, 20.492], [3.349, 10.001, 19.112], [8.914, 10.023, 22.549], [3.616, 8.277, 24.51], [7.226, 1.095, 15.946], [2.881, 10.275, 12.101], [3.616, 4.781, 24.51], [2.25, 4.778, 23.034], [4.296, 0.44, 20.517], [7.287, 8.543, 13.826], [0.806, 4.775, 24.556], [3.616, 1.278, 24.509], [8.866, 4.776, 24.507], [1.137, 6.526, 22.745], [10.028, 5.443, 17.665], [8.916, 3.025, 22.548], [6.059, 8.274, 24.554], [6.51, 9.671, 16.204], [6.387, 3.024, 22.745], [3.253, 1.4, 16.898], [4.913, 10.024, 24.135], [8.374, 10.057, 19.865], [4.137, 2.29, 19.675], [6.058, 1.274, 24.557], [2.807, 1.56, 14.182], [1.136, 3.025, 22.747], [1.137, 10.026, 22.746], [7.5, 4.774, 23.031], [7.717, 1.272, 20.87], [2.249, 1.276, 23.035], [6.87, 6.512, 20.152], [8.608, 2.614, 16.048], [7.499, 8.275, 23.031], [1.173, 9.813, 19.698], [2.463, 4.757, 20.881], [5.902, 10.14, 19.622], [3.665, 10.026, 22.551], [4.913, 6.524, 24.134], [6.386, 6.524, 22.744], [3.665, 6.527, 22.55], [4.936, 6.396, 19.941], [7.541, 4.732, 20.859], [0.808, 8.275, 24.558], [7.421, 6.254, 18.298], [10.209, 0.73, 19.841], [1.778, 2.988, 20.255], [2.183, 8.309, 20.85], [10.481, 3.574, 20.477], [0.808, 1.274, 24.558], [4.889, 7.82, 17.75], [6.058, 4.773, 24.556], [3.569, 4.491, 17.067], [7.52, 8.298, 20.77], [2.157, 0.225, 15.686], [0.856, 9.664, 12.361], [5.83, 2.067, 14.955], [6.133, 3.969, 17.717], [10.435, 7.619, 17.419], [6.008, 5.494, 12.448], [10.012, 8.663, 19.434], [10.062, 1.529, 17.702], [3.719, 9.472, 15.924], [5.08, 9.726, 17.57], [0.507, 4.411, 15.356], [6.499, 0.13, 12.286], [0.514, 1.502, 15.718], [9.957, 2.652, 14.211], [1.91, 6.4, 18.596], [7.337, 5.259, 15.72], [8.352, 0.128, 17.931], [8.642, 2.99, 18.546], [7.708, 6.469, 14.007], [5.392, 5.89, 16.762], [1.101, 9.544, 14.525], [5.785, 1.238, 17.463], [1.027, 9.897, 17.656]]}, "structure_after_r2SCAN": {"cell_angstrom": [10.5, 10.5, 30.0], "elements": "O Si O Si O O O O O O Si O Si O O O O Si O Si O O O Si O O Si O O O O Si Si Si O O Si O Si O O O O O O O Si Si Si O Si O Si Si O Si O O O O Si O Si Si O O O O O O Si O O Hf O O Hf Hf Hf Hf O Hf O O Hf O Hf Hf Hf Hf O Hf O O O Hf O O Hf Hf O O O O O O O O O O O Hf Hf O O O O O Hf O Hf Hf O Hf Hf O O O Hf O O O O O O O Hf O O O O O O O U Ho O O Ho O O Ho O U O O O Ho O O O O Ho Ho O O O", "tags": "01110011101001001010010001100110000011100011000111010000011110111111101121121222211212222111122112211222212212121121222121121112222112111112121111111111111111111111111", "positions_angstrom": [[3.092, 1.121, 7.808], [0.439, 5.842, 14.853], [5.456, 5.902, 9.825], [8.322, 8.288, 10.73], [2.183, 6.984, 6.016], [3.866, 6.94, 8.057], [1.477, 2.108, 9.923], [9.746, 8.152, 9.972], [5.326, 6.405, 14.668], [9.058, 6.115, 8.726], [3.453, 9.888, 10.651], [5.565, 9.463, 7.649], [1.804, 0.98, 8.773], [0.002, 5.669, 10.724], [3.583, 2.873, 5.994], [0.832, 9.074, 6.655], [9.467, 2.708, 10.515], [8.568, 6.41, 7.215], [2.178, 10.142, 9.61], [7.041, 9.083, 8.211], [3.903, 4.361, 8.291], [0.772, 6.058, 13.272], [1.005, 6.893, 8.328], [4.42, 4.039, 6.776], [9.868, 6.897, 6.326], [7.688, 6.844, 11.204], [7.689, 9.754, 13.139], [9.535, 0.22, 5.647], [8.294, 2.97, 8.276], [0.822, 3.635, 12.099], [4.754, 0.297, 10.28], [8.001, 0.454, 6.18], [0.483, 0.132, 6.382], [3.167, 1.306, 6.202], [6.786, 10.088, 5.442], [8.024, 4.979, 6.593], [2.923, 7.234, 11.265], [5.203, 2.174, 12.058], [4.624, 5.81, 13.37], [7.524, 7.674, 7.457], [7.779, 2.079, 6.001], [0.487, 0.898, 7.828], [7.184, 8.958, 9.801], [9.126, 4.682, 12.999], [7.997, 10.326, 7.709], [5.934, 3.531, 6.983], [3.774, 6.914, 6.413], [8.013, 2.901, 9.875], [5.89, 0.996, 11.199], [1.458, 7.81, 11.357], [7.532, 3.424, 6.925], [3.646, 6.85, 12.657], [3.947, 5.738, 9.164], [5.308, 9.598, 6.052], [4.627, 8.132, 5.701], [0.841, 7.464, 6.804], [4.285, 0.281, 5.635], [3.856, 4.422, 13.672], [8.8, 9.294, 11.94], [3.891, 8.325, 10.527], [0.412, 2.364, 11.124], [4.343, 5.45, 5.948], [10.36, 6.708, 9.499], [6.607, 5.609, 10.9], [7.376, 4.275, 10.456], [1.426, 6.402, 16.017], [7.053, 1.652, 10.264], [2.898, 5.854, 10.353], [0.194, 1.225, 12.247], [1.712, 0.873, 5.57], [0.002, 5.067, 12.22], [8.276, 0.461, 14.082], [3.637, 2.66, 22.352], [1.653, 4.531, 17.076], [9.533, 6.544, 15.296], [8.838, 7.907, 24.307], [3.055, 6.218, 20.101], [10.134, 2.656, 23.935], [2.223, 7.908, 22.834], [4.886, 2.656, 23.937], [6.358, 9.656, 22.545], [8.208, 4.224, 17.212], [2.195, 0.704, 20.684], [8.887, 6.155, 22.349], [4.325, 2.538, 13.743], [8.837, 0.909, 24.307], [10.134, 6.155, 23.935], [10.136, 9.655, 23.936], [7.471, 0.906, 22.831], [4.703, 2.574, 17.706], [1.586, 2.731, 18.097], [8.625, 2.696, 20.309], [3.421, 9.599, 19.019], [8.886, 9.655, 22.35], [3.588, 7.909, 24.31], [7.155, 1.112, 15.754], [2.839, 10.205, 12.086], [3.588, 4.413, 24.311], [2.222, 4.409, 22.835], [4.343, 0.1, 20.399], [7.418, 8.362, 13.827], [0.779, 4.406, 24.357], [3.588, 0.909, 24.31], [8.838, 4.408, 24.308], [1.109, 6.158, 22.546], [10.126, 4.872, 17.568], [8.888, 2.656, 22.349], [6.031, 7.905, 24.355], [6.152, 9.844, 15.709], [6.36, 2.656, 22.546], [3.618, 0.909, 16.868], [4.886, 9.655, 23.936], [8.346, 9.711, 19.704], [4.191, 1.938, 19.518], [6.03, 0.906, 24.358], [2.856, 1.387, 14.261], [1.109, 2.656, 22.548], [1.109, 9.658, 22.547], [7.472, 4.406, 22.832], [7.69, 0.921, 20.694], [2.221, 0.907, 22.836], [6.903, 6.165, 19.925], [8.662, 2.52, 15.861], [7.471, 7.907, 22.832], [1.196, 9.538, 19.584], [2.487, 4.4, 20.694], [5.923, 9.874, 19.44], [3.637, 9.657, 22.352], [4.885, 6.155, 23.935], [6.358, 6.156, 22.545], [3.638, 6.159, 22.351], [4.947, 6.091, 19.532], [7.528, 4.376, 20.66], [0.78, 7.906, 24.359], [7.852, 6.11, 18.215], [10.166, 0.423, 19.724], [1.788, 2.65, 20.063], [2.179, 7.94, 20.669], [10.482, 3.231, 20.228], [0.78, 0.905, 24.359], [5.592, 7.768, 17.505], [6.03, 4.405, 24.357], [3.676, 4.19, 16.865], [7.485, 7.938, 20.593], [2.152, -0.038, 15.666], [0.82, 9.584, 12.32], [5.708, 2.282, 15.103], [6.192, 3.919, 17.855], [10.206, 7.013, 17.542], [5.971, 5.451, 12.406], [10.054, 8.354, 19.312], [10.028, 1.156, 17.59], [3.509, 9.038, 16.029], [5.082, 9.619, 17.376], [0.649, 4.2, 15.153], [6.481, -0.094, 12.256], [0.564, 1.293, 15.637], [10.067, 2.501, 14.129], [1.935, 6.009, 18.476], [7.231, 5.037, 15.708], [8.391, -0.287, 17.75], [8.546, 2.578, 18.367], [7.665, 6.26, 14.024], [5.395, 5.711, 16.728], [1.073, 9.362, 14.439], [6.096, 1.146, 17.496], [1.089, 9.897, 17.594]]}, "notes_on_the_results": {"known_limit": "Where our DFT code holds a lanthanide's 4f shell in the core, it uses pslibrary's PAW files with an added f projector. That projector was set by agreement with VASP, so a repeat in VASP isn't wholly independent. "}, "run_times": ["melt and quench of 2 cells with the learned potential PET-MAD, 64 runs (167 atoms): 2,405 to 5,706 s each on 4 vCPUs (AMD EPYC, Intel Xeon).", "r²SCAN relaxation in our DFT code, 128 runs (167 atoms): 357 to 2,439 s each on 16 vCPUs (AMD EPYC, Intel Xeon).", "HSE06 single point in our DFT code, 4 runs (167 atoms): 671 to 1,507 s each on 16 vCPUs (AMD EPYC, Intel Xeon)."]}